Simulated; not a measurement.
{"formula": "Ra3Ti2O7", "space_group": "I4/mmm", "property": "spin–orbit splittings at the band edges", "method": {"name": "r²SCAN with spin–orbit coupling", "program": "dft", "known_error": "In our tests on 11 semiconductors with no atom heavier than tellurium, r²SCAN's split-off energies were typically 5% under the measured ones (in Carrier and Wei, arXiv:cond-mat/0403409), while its gaps are usually too narrow, and its spin splittings have had only one test against measurement (Sakano et al., arXiv:1205.3005)."}, "notes": ["The bands, and so the gap, were made self-consistent with spin–orbit coupling, with no atom moved.", "The crystal has an inversion, which with time reversal keeps every level twofold, so no band's spins are split.", "Coordinates of k are in the reciprocal axes of the conventional cell.", "The remaining notes are on the crystal's structure and ground state.", "Nearly all the compounds of Ra from which the hull is built are copies of like elements' compounds, so a missing competing phase is likelier than usual.", "The gap in r²SCAN is typically 20 to 30% too narrow, by our tests.", "With spin–orbit coupling a gap in r²SCAN is usually too narrow, so it needn't be nearer the real one than the gap without."], "structure": {"cell": {"a": 4.063, "c": 21.956}, "sites": [["Ra", "2a", 0, 0, 0], ["Ra", "4e", 0, 0, 0.1825], ["Ti", "4e", 0, 0, 0.4063], ["O", "2b", 0, 0, 0.5], ["O", "4e", 0, 0, 0.3189], ["O", "8g", 0, 0.5, 0.0938]], "relaxed_in": "r²SCAN", "starting_structure": "a guess, made by putting other elements into another crystal's structure, with its cell estimated from like compounds, by learned potentials and a fit to DFT's volumes"}, "values": {"r²SCAN_gap_without_the_coupling_eV": 2.21, "r²SCAN_gap_with_the_coupling_eV": 2.05, "valence_top_at": "zone-boundary point k = (0, 0, 1)", "conduction_bottom_at": "near k = (0, 0, 0.02)", "valence_spin_splitting_meV": 0, "valence_spin_splitting_coefficient_α_eV_Å": 0, "conduction_spin_splitting_meV": 0, "conduction_spin_splitting_coefficient_α_eV_Å": 0}, "ground_state": {"method": "r²SCAN", "program": "dft", "energy_above_hull_meV_per_atom": 38, "magnetic_order": "none"}, "notes_on_the_results": {"notes": ["Without the coupling, neither edge is a threefold level that lies clear of the other bands, so no split-off energy is given.", "The remaining notes are on the crystal's structure and ground state.", "Another structure of this formula, one built by analogy with a form of Ba₃Ti₂O₇, in space group Fmm2, lies 11 meV per atom below the crystal."]}, "run_times": {"this_property": ["r²SCAN+SOC single point with band energies (12 atoms, 64 k-points, with a search for the band edges over many further k-points): 89 s on 16 vCPUs (Intel Xeon)."]}}